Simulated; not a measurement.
{"formula": "LaNi5Si2", "space_group": "Immm", "property": "relaxed structure and formation energy", "method": {"name": "r²SCAN", "program": "dft", "known_error": "On alloys and other crystals with few anions or none in our tests, it missed measured formation enthalpies by 0.05 eV per atom and volumes by 1.5% on average. Its competing phases and elements may have used one too. Put on one zero, their energies agreed within 0.13 meV per atom in nine of ten, but about one magnetic run in fifty ended in another state."}, "notes": ["A learned potential took the relaxation's first steps, and DFT finished it. No distortion of lower symmetry was looked for, except any that an order of spins or orbitals brings, so the crystal may be unstable against one.", "The hull is built from a list of measured and predicted phases of these elements, in the same method. Most of those were relaxed by a learned potential and then loosely by DFT, which in a few left the potential's cell as it was.", "In our tests the cohesive energies of 22 transition metals missed by 0.4 eV per atom on average, and a compound carries its elements' errors in proportion.", "The states at the Fermi level are averaged over about 0.1 eV.", "A label such as Ni1 counts that element's sites, in the structure's order.", "The formation energy is relative to double hcp La, ferromagnetic fcc Ni and diamond Si.", "Our list of phases has no other structure of this formula, so none was compared."], "values": {"formation_energy_eV_per_atom": -0.53, "energy_above_hull_meV_per_atom": 59, "cohesive_energy_eV_per_atom": 5.1, "band_gap_eV": 0.0, "states_at_fermi_level_per_eV_per_atom": 0.51, "unenhanced_sommerfeld_coefficient_mJ_per_K2_per_mol_of_atoms": 1.2, "density_g_per_cm3": 7.31, "volume_Å3_per_atom": 13.88, "magnetic_order": "none", "dimensions_of_bonding": 3, "is_polar": false, "nearest_neighbours_Å": {"Ni–Si": 2.21, "La–Si": 3.04}, "neighbours": {"La": "4 Si at 3.04 Å, 14 Ni (8 at 3.09, 2 at 3.27 and 4 at 3.44 Å) and 2 La at 3.67 Å", "Ni1": "2 Si at 2.21 Å (180° apart), 8 Ni at 2.62 Å and 2 La at 3.27 Å", "Ni2": "3 Si (1 at 2.28 and 2 at 2.34 Å), 6 Ni at 2.43 to 2.84 Å and 3 La (2 at 3.09 and 1 at 3.44 Å)", "Si": "7 Ni (1 at 2.21, 2 at 2.28 and 4 at 2.34 Å) and 2 La at 3.04 Å"}, "shortest_distances_of_other_pairs_Å": {"Si–Si": 3.67}, "lowest_mixture_of_other_formulas": [{"formula": "LaNi5Si3", "space_group": "Cmcm", "share_of_atoms": 0.5, "formation_energy_eV_per_atom": -0.698, "structure_is_from": "Alexandria"}, {"formula": "LaNi4Si", "space_group": "Cmmm", "share_of_atoms": 0.333, "formation_energy_eV_per_atom": -0.503, "structure_is_from": "the Materials Project"}, {"formula": "LaNi9Si2", "space_group": "I4_1/amd", "share_of_atoms": 0.167, "formation_energy_eV_per_atom": -0.432, "structure_is_from": "the Materials Project"}], "energy_above_that_mixture_meV_per_atom": 59}, "structure": {"cell": {"a": 3.667, "b": 6.532, "c": 9.27}, "sites": [["La", "2a", 0, 0, 0], ["Ni", "2d", 0.5, 0, 0.5], ["Ni", "8l", 0, 0.1862, 0.347], ["Si", "4j", 0.5, 0, 0.2615]], "relaxed_in": "r²SCAN", "before_relaxation": {"source": "a calculated one from the Alexandria database", "space_group": "Immm", "cell": {"a": 3.695, "b": 6.592, "c": 9.304}, "sites": [["La", "2a", 0, 0, 0], ["Ni", "2d", 0.5, 0, 0.5], ["Ni", "8l", 0, 0.1866, 0.3482], ["Si", "4j", 0.5, 0, 0.2601]]}}, "notes_on_the_results": {"notes": ["The relaxed crystal is itself among the listed phases, one from Alexandria.", "No lower state came from starting with parallel or opposed spins."]}, "run_times": {"relaxation_and_ground_state": ["The learned potential PET-OMat, first guess at the structure, which DFT may not use (8 atoms): 7 s on 4 vCPUs (Intel Xeon).", "r²SCAN single point, 10 runs (8 atoms): from 8 s (288 k-points, light settings) to 25 s (288 k-points, spin-polarised, light settings) on 4 vCPUs (AMD EPYC), summing to 2.7 min.", "r²SCAN single point (16 atoms, 144 k-points, spin-polarised, light settings): 11 s on 16 vCPUs (AMD EPYC).", "r²SCAN relaxation, 2 runs (8 atoms): 9 s (320 k-points, 5 steps) and 13 s (864 k-points, 4 steps) on 16 vCPUs (AMD EPYC).", "r²SCAN single point with band energies (8 atoms, 432 k-points, bands at 323 k-points): 9 s on 16 vCPUs (AMD EPYC).", "Together these used 23 vCPU-minutes."]}}